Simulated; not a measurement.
{"material": "amorphous SiO₂/largely crystalline HfO₂ with an oxide layer of 75% Sc and 25% Be", "family": "dipole layers between amorphous silica and largely crystalline hafnia", "design": {"dopant": "Be", "codopant": "Sc", "share": 75}, "added_cations_1e14_per_cm2": {"Be": 1.81, "Sc": 5.44}, "method": "Learned potentials made this structure. NEP89 quenched the two films, and PET-MAD relaxed them, and then, with every mass set to 25 u, melted the middle of the stack at 5000 K, held it at 3200 K for 4.5 ps, cooled it to 1400 K in 9 ps and then to 100 K, and relaxed it. r²SCAN at 500 eV (PAW, Γ point, dipole correction) then relaxed it for up to 12 steps, towards 0.12 eV/Å. Atoms tagged 0 stayed where the potentials put them, and those tagged 2 moved as one body. The undoped stacks' and crystalline oxides' values were calculated beforehand in the DFT code, with the same PAW files. A threshold shift is the vacuum step of a blank, which is the same stack with a layer of HfO₂, less this stack's.", "check_against_measurements": "This method missed its check: for six elements, differences between mean shifts were 0.32 V off, where 0.25 was allowed and predicting no change gives 0.44. That supports a large change's direction, and not its size. The other quantities are unchecked. No measured shift was compared for Be. Measured with Sc alone, in other stacks: −0.05 V for a whole film of its oxide, with fixed charge taken out (Adachi et al., ECS Transactions 11(4), 157, 2007).", "limits": "There is no silicon channel, gate metal or fixed charge, and the layer was put at the interface by hand. The potentials have no explicit long-range electrostatics. PET-MAD's energies favour large dipoles more than r²SCAN's do, so it probably exaggerates differences between layers. The slab's free faces can set its gap. The melt's height is fixed by an assumed volume for each oxide, which the added thickness mostly repeats.", "note": "This is one small glass. Its step scatters from glass to glass by 0.6 to 1.2 V, depending on the layer, so only the mean of many is a prediction. A state's shares are as the DFT code divides it among the atoms, and another division would give other shares.", "zero_of_the_shifts": "The blank only adds HfO₂ to HfO₂, which should shift nothing, yet its vacuum step lies 0.26 ± 0.05 V from that of the stack with no layer, for an unknown cause. So the zero of these shifts is unsure by about that much, and those from the blank were mostly more negative than the measured ones. This layer's mean shift is negative from the blank and positive from the stack with no layer, so the calculation doesn't show which way it moves a threshold.", "threshold_shift_of_all_cells_V": {"mean": -0.103, "standard_error": 0.061, "cells": 128, "mean_from_the_stack_with_no_layer": 0.162}, "r2SCAN": {"vacuum_step_hafnia_less_silica_eV": -1.96, "slab_gap_eV": 3.758, "highest_filled_state_shares": {"Si": 0.02, "O": 0.94, "Hf": 0.0, "Sc": 0.01, "Be": 0.02}, "lowest_empty_state_shares": {"Si": 0.0, "O": 0.41, "Hf": 0.56, "Sc": 0.03, "Be": 0.0}, "threshold_shift_V": 0.127, "largest_force_left_eV_per_angstrom": 0.096, "dopants": {"Be": {"effective_coordination_number": 2.88, "oxygen_bond_angstrom": 1.526, "share_of_its_oxygens_on_Si": 0.5, "share_of_its_oxygens_on_Hf": 0.5}, "Sc": {"effective_coordination_number": 4.64, "oxygen_bond_angstrom": 2.073, "share_of_its_oxygens_on_Si": 0.37, "share_of_its_oxygens_on_Hf": 0.7}}, "Si_O_Si_bridges": 42, "oxygens_on_one_Si": 12, "O_O_bonds": 0}, "structure_from_the_learned_potentials": {"cell_angstrom": [10.5, 10.5, 29.0], "elements": "Si O O O O Si O Si O O O O O O O O Si O O O O Si Si O Si Si Si Si O O O O O O O O O Si O O O Si Si O O O Si O Si Si Si Si O O Si O O O O O O O Si Si O O Si Si O Si O O Hf O O O Hf O O Hf O Hf Hf Hf O O O Hf Hf Hf O O O O O O O O O O O Hf O Hf Hf O O O Hf Hf O Hf O Hf O O O O O Hf Hf O O O O O Hf O O O O Hf Hf O Hf O O O O O O O Hf Hf Sc O Be O Sc O O O O O Be O Sc O Sc O Sc O Sc", "tags": "1111100110011010000000000111011101111111110010011001101101101011000000012121111111212112121212121221222211211111112122222122211122122111222212221111111111111111111", "positions_angstrom": [[2.678, 10.26, 11.425], [6.341, 4.313, 11.803], [7.337, 0.538, 15.093], [2.949, 8.859, 12.186], [4.065, 0.116, 10.66], [8.188, 0.898, 7.101], [1.486, 5.811, 5.452], [5.82, 5.721, 11.214], [1.672, 5.617, 10.011], [5.612, 6.841, 7.449], [10.018, 4.666, 8.712], [9.776, 0.434, 11.926], [8.47, 2.771, 11.237], [2.063, 1.444, 8.072], [9.958, 6.027, 15.431], [3.98, 1.221, 6.124], [5.26, 0.381, 6.694], [0.76, 6.857, 7.768], [5.217, 0.581, 8.295], [10.128, 4.132, 6.205], [8.543, 2.496, 7.428], [6.962, 6.324, 8.247], [1.515, 7.2, 6.361], [6.756, 0.891, 6.289], [4.861, 9.972, 9.403], [2.604, 7.73, 13.268], [9.826, 1.864, 11.206], [6.836, 2.131, 14.955], [9.312, 0.175, 6.127], [4.221, 5.765, 10.903], [8.67, 5.043, 12.796], [1.476, 7.951, 14.372], [3.102, 7.544, 6.575], [8.865, 9.067, 10.462], [6.218, 8.625, 14.661], [2.804, 0.53, 15.248], [6.252, 9.405, 10.003], [1.679, 0.909, 14.175], [1.601, 10.297, 10.224], [10.376, 1.654, 9.666], [6.516, 5.81, 9.742], [5.65, 7.231, 13.964], [1.259, 4.335, 6.166], [4.125, 8.691, 8.71], [2.072, 6.506, 12.344], [7.865, 5.227, 7.382], [2.407, 1.551, 6.442], [0.782, 4.741, 13.776], [1.434, 3.518, 12.945], [0.943, 5.465, 8.589], [9.067, 4.085, 7.46], [7.724, 9.154, 9.378], [7.692, 9.675, 12.764], [0.387, 9.993, 7.991], [9.075, 9.445, 12.015], [5.259, 2.185, 15.181], [1.448, 0.438, 5.746], [7.418, 2.782, 13.605], [6.048, 6.867, 12.414], [7.754, 7.709, 8.68], [0.372, 2.782, 12.028], [8.077, 10.421, 8.446], [7.777, 3.764, 12.357], [2.688, 5.47, 11.257], [0.643, 8.482, 5.809], [5.111, 9.277, 6.37], [0.287, 9.986, 6.368], [4.492, 8.036, 7.253], [2.027, 2.975, 5.708], [0.948, 0.635, 8.992], [1.867, 4.512, 7.669], [0.152, 0.657, 14.56], [8.594, 9.692, 22.009], [8.698, 2.591, 19.867], [4.713, 9.685, 23.496], [7.692, 6.851, 17.069], [10.061, 0.879, 19.465], [9.978, 7.739, 18.028], [0.898, 9.934, 19.514], [4.404, 7.844, 19.244], [6.017, 2.739, 19.518], [7.783, 7.978, 18.888], [0.759, 0.93, 23.106], [2.194, 4.029, 19.062], [7.478, 0.943, 21.726], [3.671, 5.91, 19.888], [8.871, 6.344, 19.921], [6.01, 0.938, 23.12], [9.608, 4.47, 19.325], [3.351, 6.176, 22.015], [3.698, 9.784, 19.839], [1.904, 9.678, 23.534], [2.044, 3.386, 17.21], [4.713, 6.179, 23.497], [6.19, 6.636, 19.45], [1.905, 6.175, 23.534], [9.168, 1.178, 17.687], [7.158, 6.191, 23.548], [1.908, 2.676, 23.533], [3.494, 1.02, 17.772], [4.763, 4.435, 21.532], [0.761, 7.928, 23.111], [4.759, 0.933, 21.534], [0.76, 4.428, 23.11], [4.133, 5.971, 16.171], [3.206, 4.484, 15.278], [4.716, 2.687, 23.489], [3.978, 7.316, 14.089], [7.496, 2.349, 18.115], [0.564, 7.663, 19.611], [4.584, 4.787, 17.724], [4.726, 1.104, 19.333], [7.608, 4.437, 18.388], [1.151, 4.651, 15.84], [10.006, 0.942, 21.522], [3.5, 2.751, 19.902], [10.01, 7.937, 21.527], [4.763, 7.928, 21.537], [9.963, 9.692, 23.48], [6.01, 4.438, 23.122], [8.596, 6.191, 22.015], [7.81, 9.269, 17.139], [7.481, 7.94, 21.729], [7.159, 2.689, 23.542], [7.156, 9.689, 23.539], [1.857, 2.593, 14.247], [5.522, 4.76, 19.484], [8.735, 9.673, 19.88], [2.232, 0.928, 21.718], [9.964, 6.186, 23.488], [2.312, 7.95, 18.685], [8.594, 2.692, 22.011], [3.349, 9.679, 22.017], [0.66, 2.836, 19.49], [0.526, 7.822, 16.166], [4.504, 7.917, 17.164], [10.008, 4.44, 21.526], [2.237, 7.926, 21.725], [7.481, 4.445, 21.731], [2.233, 4.427, 21.72], [10.015, 4.383, 17.326], [9.966, 2.688, 23.482], [6.012, 7.935, 23.124], [3.349, 2.68, 22.012], [8.28, 5.076, 16.456], [5.869, 6.037, 15.055], [8.182, 8.061, 16.253], [9.304, 8.526, 15.33], [2.272, 9.922, 18.074], [6.11, 0.928, 17.791], [0.775, 9.711, 16.758], [2.174, 0.708, 12.627], [2.621, 4.013, 11.97], [6.027, 9.092, 18.916], [7.067, 9.815, 14.061], [9.899, 8.178, 12.581], [9.457, 10.496, 15.949], [0.908, 5.608, 19.456], [5.907, 9.589, 16.877], [7.562, 3.034, 16.155], [3.466, 2.32, 15.935], [1.971, 6.308, 16.541], [10.014, 6.393, 13.347]]}, "structure_after_r2SCAN": {"cell_angstrom": [10.5, 10.5, 29.0], "elements": "Si O O O O Si O Si O O O O O O O O Si O O O O Si Si O Si Si Si Si O O O O O O O O O Si O O O Si Si O O O Si O Si Si Si Si O O Si O O O O O O O Si Si O O Si Si O Si O O Hf O O O Hf O O Hf O Hf Hf Hf O O O Hf Hf Hf O O O O O O O O O O O Hf O Hf Hf O O O Hf Hf O Hf O Hf O O O O O Hf Hf O O O O O Hf O O O O Hf Hf O Hf O O O O O O O Hf Hf Sc O Be O Sc O O O O O Be O Sc O Sc O Sc O Sc", "tags": "1111100110011010000000000111011101111111110010011001101101101011000000012121111111212112121212121221222211211111112122222122211122122111222212221111111111111111111", "positions_angstrom": [[2.708, 10.195, 11.375], [6.384, 4.251, 11.768], [7.46, 0.442, 15.016], [3.02, 8.741, 12.012], [4.071, 0.142, 10.636], [8.188, 0.898, 7.101], [1.486, 5.811, 5.452], [5.864, 5.656, 11.176], [1.684, 5.612, 10.01], [5.612, 6.841, 7.449], [10.018, 4.666, 8.712], [9.811, 0.361, 11.904], [8.507, 2.715, 11.19], [2.063, 1.444, 8.072], [10.112, 5.956, 15.319], [3.98, 1.221, 6.124], [5.26, 0.381, 6.694], [0.76, 6.857, 7.768], [5.217, 0.581, 8.295], [10.128, 4.132, 6.205], [8.543, 2.496, 7.428], [6.962, 6.324, 8.247], [1.515, 7.2, 6.361], [6.756, 0.891, 6.289], [4.861, 9.972, 9.403], [2.716, 7.681, 13.174], [9.843, 1.79, 11.185], [6.956, 2.028, 14.887], [9.312, 0.175, 6.127], [4.268, 5.688, 10.867], [8.722, 4.961, 12.762], [1.613, 7.991, 14.275], [3.102, 7.544, 6.575], [8.921, 9.039, 10.396], [6.364, 8.534, 14.623], [2.87, 0.448, 15.252], [6.259, 9.404, 10.003], [1.765, 0.823, 14.156], [1.604, 10.29, 10.212], [10.362, 1.635, 9.639], [6.556, 5.763, 9.72], [5.762, 7.179, 13.88], [1.259, 4.335, 6.166], [4.125, 8.691, 8.71], [2.172, 6.388, 12.362], [7.865, 5.227, 7.382], [2.407, 1.551, 6.442], [0.868, 4.624, 13.692], [1.516, 3.397, 12.873], [0.943, 5.465, 8.589], [9.067, 4.085, 7.46], [7.729, 9.152, 9.368], [7.77, 9.525, 12.699], [0.387, 9.993, 7.991], [9.157, 9.348, 11.951], [5.386, 2.069, 15.13], [1.448, 0.438, 5.746], [7.486, 2.686, 13.53], [6.139, 6.822, 12.331], [7.754, 7.709, 8.68], [0.424, 2.658, 12.008], [8.077, 10.421, 8.446], [7.817, 3.695, 12.307], [2.737, 5.387, 11.212], [0.643, 8.482, 5.809], [5.111, 9.277, 6.37], [0.287, 9.986, 6.368], [4.492, 8.036, 7.253], [2.027, 2.975, 5.708], [0.948, 0.635, 8.992], [1.867, 4.512, 7.669], [0.228, 0.606, 14.493], [8.847, 9.616, 21.876], [8.926, 2.513, 19.745], [4.966, 9.61, 23.362], [7.874, 6.758, 16.936], [10.318, 0.818, 19.333], [10.171, 7.648, 17.922], [1.159, 9.885, 19.357], [4.624, 7.766, 19.117], [6.236, 2.66, 19.409], [8.006, 7.88, 18.764], [1.012, 0.855, 22.973], [2.426, 3.996, 18.969], [7.732, 0.868, 21.592], [3.885, 5.827, 19.76], [9.079, 6.258, 19.799], [6.264, 0.862, 22.986], [9.829, 4.401, 19.194], [3.604, 6.101, 21.882], [3.93, 9.707, 19.697], [2.157, 9.603, 23.4], [2.236, 3.36, 17.12], [4.966, 6.104, 23.363], [6.407, 6.544, 19.322], [2.158, 6.1, 23.4], [9.359, 1.092, 17.589], [7.411, 6.116, 23.414], [2.161, 2.601, 23.399], [3.693, 0.974, 17.665], [5.016, 4.36, 21.398], [1.014, 7.853, 22.977], [5.012, 0.858, 21.401], [1.013, 4.353, 22.976], [4.262, 5.895, 16.059], [3.366, 4.409, 15.15], [4.969, 2.612, 23.355], [4.099, 7.308, 13.998], [7.705, 2.26, 18.021], [0.791, 7.624, 19.475], [4.763, 4.711, 17.6], [4.93, 1.034, 19.206], [7.811, 4.353, 18.271], [1.312, 4.577, 15.73], [10.259, 0.867, 21.389], [3.727, 2.693, 19.778], [10.264, 7.861, 21.393], [5.016, 7.852, 21.404], [10.216, 9.616, 23.347], [6.263, 4.363, 22.988], [8.849, 6.116, 21.882], [8.009, 9.175, 17.024], [7.734, 7.864, 21.596], [7.412, 2.614, 23.408], [7.409, 9.614, 23.405], [1.973, 2.506, 14.189], [5.749, 4.672, 19.341], [8.989, 9.588, 19.751], [2.485, 0.853, 21.585], [10.218, 6.111, 23.355], [2.526, 7.874, 18.543], [8.847, 2.617, 21.877], [3.602, 9.604, 21.883], [0.886, 2.79, 19.368], [0.651, 7.742, 16.032], [4.687, 7.862, 17.045], [10.261, 4.364, 21.392], [2.49, 7.851, 21.592], [7.734, 4.37, 21.597], [2.486, 4.352, 21.586], [10.189, 4.29, 17.194], [10.22, 2.612, 23.349], [6.265, 7.86, 22.99], [3.602, 2.604, 21.878], [8.455, 4.981, 16.334], [5.978, 5.959, 14.934], [8.315, 7.969, 16.106], [9.434, 8.433, 15.191], [2.499, 9.829, 17.865], [6.329, 0.828, 17.706], [0.898, 9.62, 16.659], [2.264, 0.585, 12.631], [2.664, 3.898, 11.856], [6.251, 8.986, 18.796], [7.202, 9.721, 14.01], [10.013, 8.079, 12.463], [9.584, 10.395, 15.891], [1.117, 5.555, 19.311], [6.105, 9.508, 16.774], [7.708, 2.931, 16.062], [3.595, 2.251, 15.863], [2.127, 6.258, 16.38], [10.115, 6.29, 13.234]]}, "run_times": ["melt and quench of 2 cells with the learned potential PET-MAD, 64 runs (163 atoms): 2,626 to 5,977 s each on 4 vCPUs (AMD EPYC, Intel Xeon).", "r²SCAN relaxation, 128 runs (163 atoms): 97 to 1,027 s each on 16 vCPUs (AMD EPYC, Intel Xeon).", "HSE06 single point, 4 runs (163 atoms): 608 to 987 s each on 16 vCPUs (AMD EPYC, Intel Xeon)."]}